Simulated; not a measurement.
{"material": "bilayer CoNiSe₄", "family": "van der Waals bilayers", "design": {"layer": "CoNiSe4"}, "joint": "bilayer CoNiSe₄", "method": "Two layers in vacuum, at 0 K, with their atoms and lattice relaxed in r²SCAN+rVV10 (PAW, 500 eV, and 700 eV for the lattice). They are also pressed up to 1.2 Å closer and relaxed again, and the lower minimum is kept. Stiffnesses are those between the layers' centres of mass, with each plane of atoms free to move as a whole, and that for shear is the mean of two directions. The parted layers keep the joint's lattice. Where a crystal has two unlike gaps that alternate, only one is calculated. Band gaps are found on a k-mesh, where any spin–orbit shift is r²SCAN's, and any shift to HSE06 is interpolated from a mesh that may be coarser. Energies and forces have no spin–orbit coupling or dipole correction. No other stacking, magnetic order or charge-density wave is sought.", "check_against_measurements": {"summary": "Against the shear modes of few-layer graphene, hBN and 18 stacks of chalcogenides, measured by Raman scattering or pump and probe, the mean shear stiffness was 38% off in a change between two of them, and it met the check's bar only without Bi₂Te₃ (Zhao et al., 2014), which had been set aside beforehand. It was too low in every case, and by 26 to 62% in the tellurides, among them MnBi₂Te₄ (Bartram et al., 2022), the only magnet or ternary, and one crystal's softer direction was threefold off (Froehlicher et al., 2017). Against breathing modes the normal stiffness was too low in 17 of 20 crystals, and most of its error is from Bi₂Te₃ and MnBi₂Te₄, whose measurements others contradict. The gap was 0.15 Å wider on average than 26 bulk crystals' (Crystallography Open Database), or 0.08 Å without the four whose outermost atoms are pnictogens. The work of separation missed its bar, and at 0.19 J/m² off in a change did no better than predicting none.", "properties": {"shear stiffness": {"bar": "met", "least_change_taken_as_resolved": "40%"}, "normal stiffness": {"bar": "missed, with an error in a change of 76% on all 20 crystals, against a bar of 28%, and 104% for predicting no change", "least_change_taken_as_resolved": "80%"}, "gap between the layers": {"bar": "missed, with an error in a change of 0.33 Å, against a bar of 0.15, and 0.64 for predicting no change", "least_change_taken_as_resolved": "0.35 Å"}}, "failed": {"work of separation": "an error in a change of 0.19 J/m², against a bar of 0.10 and 0.19 for predicting no change"}}, "start": "The layers began as they lie in a library's structure of the crystal, which a learned potential had relaxed. The library doesn't list that structure as measured. Their gap began at 2.58 Å. Once relaxed, they were pressed 0.9 Å closer and relaxed again, which led to the same energy, within 0.002 J/m².", "spins": "The spins began parallel. The cell's moment is 0.00 μB.", "k_mesh": [16, 9], "values": {"normal_stiffness_GPa_per_nm": 126.5, "breathing_mode_per_cm": 45.2, "breathing_mode_share_of_rigid_motion": 0.99, "shear_stiffness_GPa_per_nm": 21.9, "shear_modes_per_cm": [18.2, 19.4], "gap_between_outermost_nuclei_angstrom": 2.598, "nearest_atoms": "Se–Se", "nearest_distance_angstrom": 3.16, "work_of_separation_J_per_m2": 0.653, "rigid_pull_angstrom_and_J_per_m2": [[-0.3635, 0.1158], [-0.1835, 0.0261], [-0.0035, 0.0], [0.1765, 0.0183], [0.3565, 0.0643], [0.5365, 0.125], [0.7165, 0.1903], [0.8965, 0.2536], [1.0765, 0.3131]], "one_layer_as_it_lies_in_the_joint": {"method": "r²SCAN+rVV10 without spin–orbit coupling", "band_gap_eV": 0}, "bilayer": {"method": "r²SCAN+rVV10 without spin–orbit coupling", "band_gap_eV": 0}}, "structure_before_relaxing": {"lattice_angstrom": [[3.5523, 0.0, 0.0], [0.0, 6.1748, 0.0], [0.0, 0.0, 21.6]], "symbols": ["Co", "Se", "Se", "Se", "Se", "Ni", "Co", "Se", "Se", "Se", "Se", "Ni"], "positions_angstrom": [[0.0, 0.0, 8.279], [0.0, 4.148, 9.47], [1.776, 5.186, 7.049], [0.0, 2.027, 7.088], [1.776, 0.989, 9.51], [1.776, 3.087, 8.279], [0.0, 0.043, 13.321], [0.0, 4.191, 14.512], [1.776, 5.229, 12.09], [0.0, 2.07, 12.13], [1.776, 1.032, 14.551], [1.776, 3.131, 13.321]], "layer": [0, 0, 0, 0, 0, 0, 1, 1, 1, 1, 1, 1]}, "structure": {"lattice_angstrom": [[3.4444, 0.0, 0.0], [0.0, 6.0011, 0.0], [0.0, 0.0, 22.68]], "symbols": ["Co", "Se", "Se", "Se", "Se", "Ni", "Co", "Se", "Se", "Se", "Se", "Ni"], "positions_angstrom": [[0.0, -0.067, 8.796], [0.0, 3.947, 9.985], [1.722, 4.957, 7.484], [0.0, 1.901, 7.483], [1.722, 0.917, 10.043], [1.722, 2.93, 8.756], [0.0, 0.109, 13.887], [0.0, 4.142, 15.201], [1.722, 5.126, 12.641], [0.0, 2.096, 12.698], [1.722, 1.086, 15.2], [1.722, 3.113, 13.928]], "layer": [0, 0, 0, 0, 0, 0, 1, 1, 1, 1, 1, 1]}, "run_times": ["r²SCAN+rVV10 relaxation of the lattice in the DFT code, 2 runs (12 atoms): 294 to 904 s each on 16 vCPUs (AMD EPYC, Intel Xeon).", "r²SCAN+rVV10 relaxation, 3 runs (6 to 12 atoms): 43 to 133 s each on 16 vCPUs (AMD EPYC).", "r²SCAN+rVV10 single points, 29 runs (12 atoms): 42 to 282 s each on 16 vCPUs (AMD EPYC, Intel Xeon).", "r²SCAN+rVV10 band edges, 2 runs (6 to 12 atoms): 102 to 309 s each on 16 vCPUs (Intel Xeon)."]}